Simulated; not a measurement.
{"formula": "BaZn2As2", "space_group": "I4/mmm", "property": "surface energy and work function", "of": {"face": "(0 0 1)", "termination": "half a plane of Ba, with As at 1.89 Å beneath it as cut"}, "method": {"name": "r²SCAN on a slab", "program": "dft", "known_error": "In our r²SCAN tests, work functions were 0.2 eV too low on average and up to 0.7 (37 faces of 16 crystals), and five elements' mean surface energies within 21% of measurement; compounds' are untested."}, "notes": ["The surface stress is rough: in our test on one face of a metal, it went from 0.8 to 1.9 N/m with the mesh and the thickness.", "The cut leaves half of one plane on each side, and a face that ends in a whole plane can have very different values.", "The cut breaks 23.6 Ba–As (3.47 Å) bonds per nm², for the two new faces together.", "The slab is bare and stoichiometric. A learned potential (PET-OMat) chose its cut and starting positions, from which r²SCAN relaxed it. A reconstruction may have been missed, and no other thickness was tried.", "The remaining notes are on the crystal's structure and ground state.", "A real form can lie above another if it is made at high pressure or temperature. DFT can also misrank two forms, as r²SCAN puts rutile above anatase, and hcp Co above bcc."], "caution": "Some of these results are doubtful; see the notes after them.", "structure": {"cell": {"a": 4.113, "c": 13.636}, "sites": [["Ba", "2a", 0, 0, 0], ["Zn", "4d", 0, 0.5, 0.25], ["As", "4e", 0, 0, 0.3617]], "relaxed_in": "r²SCAN", "starting_structure": "a calculated one from the Materials Project", "slab": {"atoms": 20, "thickness_A": 13.6, "surface_cell": {"a": 5.82, "b": 5.82, "gamma": 90.0}}}, "values": {"surface_energy_J_per_m2": 0.53, "work_function_eV": null, "tensile_surface_stress_averaged_over_directions_N_per_m": -0.6, "outer_atoms_move_out_from_slab_middle_A": {"Ba": -0.66}}, "ground_state": {"method": "r²SCAN", "program": "dft", "energy_above_hull_meV_per_atom": 28, "magnetic_order": "none"}, "notes_on_the_results": {"notes": ["The crystal has next to no gap, but the slab has one of 0.39 eV, and its Fermi level is taken at the middle of that. So its levels are unreliable, and aren't given as values.", "The remaining notes are on the crystal's structure and ground state.", "The crystal lies 28 meV per atom above another structure of this formula, a measured one (COD 7221354) in space group Pnma.", "The ground state's bands, in r²SCAN, touch or overlap only slightly, and that functional can close a real gap."]}, "run_times": {"this_property": ["The learned potential PET-OMat, first guess at the structure, which DFT may not use (5 atoms): 7 s on 4 vCPUs (Intel Xeon).", "The learned potential PET-OMat, screening and relaxations of candidate slabs, 3 runs (at most 112 atoms): from 31 s (1 face) to 2.0 min (12 faces) on 16 vCPUs (Intel Xeon), summing to 3.0 min.", "r²SCAN relaxation in a fixed cell, 4 runs (cell with vacuum): from 20 s (20 atoms, 49 k-points, 4 steps) to 49 s (40 atoms, 25 k-points, 5 steps) on 16 vCPUs, summing to 2.4 min.", "r²SCAN single point, 5 runs: from 15 s (20 atoms, 100 k-points, cell with vacuum) to 3.0 min (40 atoms, 56 k-points, cell with vacuum) on 16 vCPUs, summing to 6.6 min.", "r²SCAN single point, 3 runs: from 32 s (5 atoms, 1,904 k-points) to 74 s (5 atoms, 1,848 k-points) on 4 vCPUs, summing to 2.6 min.", "r²SCAN single point with band energies, 4 runs (cell with vacuum): from 46 s (20 atoms, 100 k-points, bands at 17 k-points) to 2.0 min (25 atoms, 84 k-points, bands at 24 k-points) on 16 vCPUs, summing to 6.1 min.", "Together these used 5.0 vCPU-hours.", "These runs were for 4 cuts of its faces together."]}}